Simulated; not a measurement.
{"series": "X–H + H in a bond of the channel → bare X + H₂, in a cell of charge −1 (X is the site's own atom), at the dangling bond that H123 leaves in a stack of SiO₂ on Si(110), and in stacks of the same bonding, by the channel's share of Ge", "what_changes": "the channel's share of Ge", "about": "These values are gathered from the members' own records, and the series may have further members that aren't given here. A pair of members is compared in the methods that have both. The methods disagree on it if two put it in opposite orders, each by more than any stated margin, and it's otherwise too close to tell if one is within that margin. Signs are counted likewise. A percentage is null where the mean size is within the margin. Agreement between methods doesn't show that they're right.", "quantities": [{"quantity": "the barrier from the start, in eV", "methods_and_checks": [{"for": ["0%: a dangling bond on Si, backed by two O and one Si, with Si"], "about": "Plane-wave PAW DFT, with waves that fade out about a cutoff of 510 eV and end at 561, the one k-point (¼, ¼, ¼) and 0.01 eV of Gaussian smearing. A learned potential proposed each route, and r²SCAN and HSE06 each relaxed its ends and its elastic band, unless a member's note says otherwise. The other hybrids are single points on HSE06's path, and the other functionals on r²SCAN's. Each member has its own lowest route, so the partner atoms can differ, as well as what the series changes. A route has a start and an end. Each is this route's own local minimum, with the reactants or the products side by side, and their lowest form can lie well under it. A site alone was relaxed once from the clean stack's structure, with no search for lower forms. Against 10 measured activation energies of H₂'s reaction with dangling bonds and of the H's loss, with zero-point terms, HSE06 was 0.35 eV off on average (16% of their size). That missed our marks, but beat predicting no change between like cases. The others' mean misses were: HISS 0.36 eV (17%), r²SCAN 0.39 eV (18%). At the Si and Ge of a channel, its barriers counted from H₂ in the gas were on average 0.33 eV too low (21%), and its energies to free an H atom 0.48 eV too high (18%). Some of the measured barriers count from H₂ dissolved in the oxide, which could move that first error by 0.1 eV (6%) either way. Those are all in Si, SiGe, SiC or SiO₂, and no other material's, passivant's or step's energy was checked. For SiO₂ on Si(110), the HSE06 barrier for holes from Si into amorphous SiO₂, as a mean over its interfaces, is 0.91 eV (20%) under the median of 4 laboratories' measurements. For SiO₂ on Si(110), the HSE06 barrier for electrons from the valence edge of Si into amorphous SiO₂, as a mean over its interfaces, is 0.33 eV (8%) under the median of 2 laboratories' measurements."}, {"for": ["25%: a dangling bond on Si, backed by two O and one Si, with Si₀.₇₅Ge₀.₂₅"], "about": "Plane-wave PAW DFT, with waves that fade out about a cutoff of 510 eV and end at 561, the one k-point (¼, ¼, ¼) and 0.01 eV of Gaussian smearing. A learned potential proposed each route, and r²SCAN and HSE06 each relaxed its ends and its elastic band, unless a member's note says otherwise. The other hybrids are single points on HSE06's path, and the other functionals on r²SCAN's. Each member has its own lowest route, so the partner atoms can differ, as well as what the series changes. A route has a start and an end. Each is this route's own local minimum, with the reactants or the products side by side, and their lowest form can lie well under it. A site alone was relaxed once from the clean stack's structure, with no search for lower forms. Against 10 measured activation energies of H₂'s reaction with dangling bonds and of the H's loss, with zero-point terms, HSE06 was 0.35 eV off on average (16% of their size). That missed our marks, but beat predicting no change between like cases. The others' mean misses were: HISS 0.36 eV (17%), r²SCAN 0.39 eV (18%). At the Si and Ge of a channel, its barriers counted from H₂ in the gas were on average 0.33 eV too low (21%), and its energies to free an H atom 0.48 eV too high (18%). Some of the measured barriers count from H₂ dissolved in the oxide, which could move that first error by 0.1 eV (6%) either way. Those are all in Si, SiGe, SiC or SiO₂, and no other material's, passivant's or step's energy was checked."}], "members": [{"member": "0%: a dangling bond on Si, backed by two O and one Si, with Si", "note": "In HSE06 and r²SCAN H233 starts on Si117 alone, and not midway in a bond. In r²SCAN another route's end, with the products placed otherwise, lies 0.39 eV under this one's, so the barrier from there is that much higher.", "HSE06": 1.78, "HISS": 1.98, "r²SCAN": 1.7}, {"member": "25%: a dangling bond on Si, backed by two O and one Si, with Si₀.₇₅Ge₀.₂₅", "note": "In HSE06 and r²SCAN H233 starts on Si113 alone, and not midway in a bond. In r²SCAN another route's end, with the products placed otherwise, lies 0.52 eV under this one's, so the barrier from there is that much higher.", "HSE06": 2.16, "HISS": 2.42, "r²SCAN": 2.08}], "agreement": {"margin": 0.05, "all methods": {"on_each_member's_sign": {"agree": 2, "disagree": 0}, "on_each_pair's_order": {"agree": 1, "disagree": 0}}, "HISS against HSE06": {"on_each_member's_sign": {"agree": 2, "disagree": 0}, "on_each_pair's_order": {"agree": 1, "disagree": 0}, "mean_difference": 0.23, "mean_absolute_difference_as_percent_of_the_mean_size": 11.7, "mean_absolute_difference_in_changes_between_members_as_percent_of_their_mean_size": 15.8}, "r²SCAN against HSE06": {"on_each_member's_sign": {"agree": 2, "disagree": 0}, "on_each_pair's_order": {"agree": 1, "disagree": 0}, "mean_difference": -0.08, "mean_absolute_difference_as_percent_of_the_mean_size": 4.1, "mean_absolute_difference_in_changes_between_members_as_percent_of_their_mean_size": 0.0}}}, {"quantity": "the reverse barrier, in eV", "methods_and_checks": [{"for": ["0%: a dangling bond on Si, backed by two O and one Si, with Si"], "about": "Plane-wave PAW DFT, with waves that fade out about a cutoff of 510 eV and end at 561, the one k-point (¼, ¼, ¼) and 0.01 eV of Gaussian smearing. A learned potential proposed each route, and r²SCAN and HSE06 each relaxed its ends and its elastic band, unless a member's note says otherwise. The other hybrids are single points on HSE06's path, and the other functionals on r²SCAN's. Each member has its own lowest route, so the partner atoms can differ, as well as what the series changes. A route has a start and an end. Each is this route's own local minimum, with the reactants or the products side by side, and their lowest form can lie well under it. A site alone was relaxed once from the clean stack's structure, with no search for lower forms. Against 10 measured activation energies of H₂'s reaction with dangling bonds and of the H's loss, with zero-point terms, HSE06 was 0.35 eV off on average (16% of their size). That missed our marks, but beat predicting no change between like cases. The others' mean misses were: HISS 0.36 eV (17%), r²SCAN 0.39 eV (18%). At the Si and Ge of a channel, its barriers counted from H₂ in the gas were on average 0.33 eV too low (21%), and its energies to free an H atom 0.48 eV too high (18%). Some of the measured barriers count from H₂ dissolved in the oxide, which could move that first error by 0.1 eV (6%) either way. Those are all in Si, SiGe, SiC or SiO₂, and no other material's, passivant's or step's energy was checked. For SiO₂ on Si(110), the HSE06 barrier for holes from Si into amorphous SiO₂, as a mean over its interfaces, is 0.91 eV (20%) under the median of 4 laboratories' measurements. For SiO₂ on Si(110), the HSE06 barrier for electrons from the valence edge of Si into amorphous SiO₂, as a mean over its interfaces, is 0.33 eV (8%) under the median of 2 laboratories' measurements."}, {"for": ["25%: a dangling bond on Si, backed by two O and one Si, with Si₀.₇₅Ge₀.₂₅"], "about": "Plane-wave PAW DFT, with waves that fade out about a cutoff of 510 eV and end at 561, the one k-point (¼, ¼, ¼) and 0.01 eV of Gaussian smearing. A learned potential proposed each route, and r²SCAN and HSE06 each relaxed its ends and its elastic band, unless a member's note says otherwise. The other hybrids are single points on HSE06's path, and the other functionals on r²SCAN's. Each member has its own lowest route, so the partner atoms can differ, as well as what the series changes. A route has a start and an end. Each is this route's own local minimum, with the reactants or the products side by side, and their lowest form can lie well under it. A site alone was relaxed once from the clean stack's structure, with no search for lower forms. Against 10 measured activation energies of H₂'s reaction with dangling bonds and of the H's loss, with zero-point terms, HSE06 was 0.35 eV off on average (16% of their size). That missed our marks, but beat predicting no change between like cases. The others' mean misses were: HISS 0.36 eV (17%), r²SCAN 0.39 eV (18%). At the Si and Ge of a channel, its barriers counted from H₂ in the gas were on average 0.33 eV too low (21%), and its energies to free an H atom 0.48 eV too high (18%). Some of the measured barriers count from H₂ dissolved in the oxide, which could move that first error by 0.1 eV (6%) either way. Those are all in Si, SiGe, SiC or SiO₂, and no other material's, passivant's or step's energy was checked."}], "members": [{"member": "0%: a dangling bond on Si, backed by two O and one Si, with Si", "note": "In HSE06 and r²SCAN H233 starts on Si117 alone, and not midway in a bond. In r²SCAN another route's end, with the products placed otherwise, lies 0.39 eV under this one's, so the barrier from there is that much higher.", "HSE06": 0.57, "HISS": 0.69, "r²SCAN": 0.52}, {"member": "25%: a dangling bond on Si, backed by two O and one Si, with Si₀.₇₅Ge₀.₂₅", "note": "In HSE06 and r²SCAN H233 starts on Si113 alone, and not midway in a bond. In r²SCAN another route's end, with the products placed otherwise, lies 0.52 eV under this one's, so the barrier from there is that much higher.", "HSE06": 0.67, "HISS": 0.77, "r²SCAN": 0.63}], "agreement": {"margin": 0.05, "all methods": {"on_each_member's_sign": {"agree": 2, "disagree": 0}, "on_each_pair's_order": {"agree": 1, "disagree": 0}}, "HISS against HSE06": {"on_each_member's_sign": {"agree": 2, "disagree": 0}, "on_each_pair's_order": {"agree": 1, "disagree": 0}, "mean_difference": 0.11, "mean_absolute_difference_as_percent_of_the_mean_size": 17.7, "mean_absolute_difference_in_changes_between_members_as_percent_of_their_mean_size": 20.0}, "r²SCAN against HSE06": {"on_each_member's_sign": {"agree": 2, "disagree": 0}, "on_each_pair's_order": {"agree": 1, "disagree": 0}, "mean_difference": -0.045, "mean_absolute_difference_as_percent_of_the_mean_size": 7.3, "mean_absolute_difference_in_changes_between_members_as_percent_of_their_mean_size": 10.0}}}, {"quantity": "the reaction energy, in eV", "methods_and_checks": [{"for": ["0%: a dangling bond on Si, backed by two O and one Si, with Si"], "about": "Plane-wave PAW DFT, with waves that fade out about a cutoff of 510 eV and end at 561, the one k-point (¼, ¼, ¼) and 0.01 eV of Gaussian smearing. A learned potential proposed each route, and r²SCAN and HSE06 each relaxed its ends and its elastic band, unless a member's note says otherwise. The other hybrids are single points on HSE06's path, and the other functionals on r²SCAN's. Each member has its own lowest route, so the partner atoms can differ, as well as what the series changes. A route has a start and an end. Each is this route's own local minimum, with the reactants or the products side by side, and their lowest form can lie well under it. A site alone was relaxed once from the clean stack's structure, with no search for lower forms. Against 10 measured activation energies of H₂'s reaction with dangling bonds and of the H's loss, with zero-point terms, HSE06 was 0.35 eV off on average (16% of their size). That missed our marks, but beat predicting no change between like cases. The others' mean misses were: HISS 0.36 eV (17%), r²SCAN 0.39 eV (18%). At the Si and Ge of a channel, its barriers counted from H₂ in the gas were on average 0.33 eV too low (21%), and its energies to free an H atom 0.48 eV too high (18%). Some of the measured barriers count from H₂ dissolved in the oxide, which could move that first error by 0.1 eV (6%) either way. Those are all in Si, SiGe, SiC or SiO₂, and no other material's, passivant's or step's energy was checked. For SiO₂ on Si(110), the HSE06 barrier for holes from Si into amorphous SiO₂, as a mean over its interfaces, is 0.91 eV (20%) under the median of 4 laboratories' measurements. For SiO₂ on Si(110), the HSE06 barrier for electrons from the valence edge of Si into amorphous SiO₂, as a mean over its interfaces, is 0.33 eV (8%) under the median of 2 laboratories' measurements."}, {"for": ["25%: a dangling bond on Si, backed by two O and one Si, with Si₀.₇₅Ge₀.₂₅"], "about": "Plane-wave PAW DFT, with waves that fade out about a cutoff of 510 eV and end at 561, the one k-point (¼, ¼, ¼) and 0.01 eV of Gaussian smearing. A learned potential proposed each route, and r²SCAN and HSE06 each relaxed its ends and its elastic band, unless a member's note says otherwise. The other hybrids are single points on HSE06's path, and the other functionals on r²SCAN's. Each member has its own lowest route, so the partner atoms can differ, as well as what the series changes. A route has a start and an end. Each is this route's own local minimum, with the reactants or the products side by side, and their lowest form can lie well under it. A site alone was relaxed once from the clean stack's structure, with no search for lower forms. Against 10 measured activation energies of H₂'s reaction with dangling bonds and of the H's loss, with zero-point terms, HSE06 was 0.35 eV off on average (16% of their size). That missed our marks, but beat predicting no change between like cases. The others' mean misses were: HISS 0.36 eV (17%), r²SCAN 0.39 eV (18%). At the Si and Ge of a channel, its barriers counted from H₂ in the gas were on average 0.33 eV too low (21%), and its energies to free an H atom 0.48 eV too high (18%). Some of the measured barriers count from H₂ dissolved in the oxide, which could move that first error by 0.1 eV (6%) either way. Those are all in Si, SiGe, SiC or SiO₂, and no other material's, passivant's or step's energy was checked."}], "members": [{"member": "0%: a dangling bond on Si, backed by two O and one Si, with Si", "note": "In HSE06 and r²SCAN H233 starts on Si117 alone, and not midway in a bond. In r²SCAN another route's end, with the products placed otherwise, lies 0.39 eV under this one's, so the barrier from there is that much higher.", "HSE06": 1.21, "HISS": 1.29, "r²SCAN": 1.17}, {"member": "25%: a dangling bond on Si, backed by two O and one Si, with Si₀.₇₅Ge₀.₂₅", "note": "In HSE06 and r²SCAN H233 starts on Si113 alone, and not midway in a bond. In r²SCAN another route's end, with the products placed otherwise, lies 0.52 eV under this one's, so the barrier from there is that much higher.", "HSE06": 1.49, "HISS": 1.64, "r²SCAN": 1.45}], "agreement": {"margin": 0.05, "all methods": {"on_each_member's_sign": {"agree": 2, "disagree": 0}, "on_each_pair's_order": {"agree": 1, "disagree": 0}}, "HISS against HSE06": {"on_each_member's_sign": {"agree": 2, "disagree": 0}, "on_each_pair's_order": {"agree": 1, "disagree": 0}, "mean_difference": 0.115, "mean_absolute_difference_as_percent_of_the_mean_size": 8.5, "mean_absolute_difference_in_changes_between_members_as_percent_of_their_mean_size": 25.0}, "r²SCAN against HSE06": {"on_each_member's_sign": {"agree": 2, "disagree": 0}, "on_each_pair's_order": {"agree": 1, "disagree": 0}, "mean_difference": -0.04, "mean_absolute_difference_as_percent_of_the_mean_size": 3.0, "mean_absolute_difference_in_changes_between_members_as_percent_of_their_mean_size": 0.0}}}]}